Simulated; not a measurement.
{"formula": "KAs", "space_group": "P2_12_12_1", "property": "electric field gradients and quadrupole couplings", "method": {"name": "r²SCAN+rVV10", "program": "dft", "known_error": "In our tests on 74 crystals, 83 quadrupole couplings of various elements lay typically 10% from the measured ones, and within 25% four times in five, though small ones can be far off."}, "notes": ["The gradients are for atoms at rest. Vzz is the tensor's principal value of largest size. A coupling is the size of eQVzz/h, for the isotope's tabulated quadrupole moment Q (Stone, IAEA, INDC(NDS)-0833, 2021). A site's number counts its element's sites in the structure's order."], "caution": "Some of these results are doubtful; see the notes after them.", "structure": {"cell": {"a": 6.398, "b": 6.62, "c": 11.515}, "sites": [["K", "4a", 0.0962, 0.1072, 0.4172], ["K", "4a", 0.1714, 0.343, 0.7838], ["As", "4a", 0.0914, 0.5633, 0.5315], ["As", "4a", 0.1726, 0.1777, 0.1142]], "relaxed_in": "r²SCAN+rVV10", "starting_structure": "a measured one from the Crystallography Open Database"}, "values": {"sites": {"K1": {"Vzz_1e21_V_per_m2": -1.34, "asymmetry": 0.7, "isotope": "39K", "quadrupole_coupling_size_MHz": 1.95, "highest_NQR_line_MHz": 1.05}, "K2": {"Vzz_1e21_V_per_m2": -1.9, "asymmetry": 0.95, "isotope": "39K", "quadrupole_coupling_size_MHz": 2.76, "highest_NQR_line_MHz": 1.57}, "As1": {"Vzz_1e21_V_per_m2": -28.9, "asymmetry": 0.58, "Vzz_axis": "at 86° to its shortest bond (to As)", "isotope": "75As", "quadrupole_coupling_size_MHz": 218, "highest_NQR_line_MHz": 115}, "As2": {"Vzz_1e21_V_per_m2": -27.9, "asymmetry": 0.52, "Vzz_axis": "at 85° to its shortest bond (to As)", "isotope": "75As", "quadrupole_coupling_size_MHz": 209, "highest_NQR_line_MHz": 109}}}, "ground_state": {"method": "r²SCAN+rVV10", "program": "dft", "energy_above_hull_meV_per_atom": 0, "magnetic_order": "none"}, "notes_on_the_results": {"notes": ["By Löwdin's projections, As1's p orbital along the axis of Vzz holds 1.71 electrons, and the two across it 1.11 each on average; As2's p orbital along the axis of Vzz holds 1.69 electrons, and the two across it 1.10 each on average. These counts move charge from anions to cations, so they compare only between sites with like neighbours, and to about 0.03 electron. In our tests such counts followed large changes of a gradient, but not always those of about 10%.", "Where the asymmetry is near 1, Vzz's sign and axis say little.", "The remaining notes are on the crystal's structure and ground state.", "At its size, the gap in r²SCAN+rVV10 is typically 20 to 40% too narrow, by our tests, and can be under half the real one."]}, "run_times": {"this_property": ["r²SCAN+rVV10 single point with electric field gradients (16 atoms, 90 k-points): 13 s on 16 vCPUs (AMD EPYC).", "r²SCAN+rVV10 single point (16 atoms, 90 k-points): 21 s on 16 vCPUs (AMD EPYC).", "Together these used 9.1 vCPU-minutes."]}}